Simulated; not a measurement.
{"formula": "Y2NiMnO6", "space_group": "P2_1/c", "property": "orbital make-up of the electronic states", "method": {"name": "r²SCAN+U (U = 2.4 eV on Ni and 1.7 eV on Mn), with Löwdin's projections of the states", "program": "our DFT code", "known_error": "In our tests on eleven compounds of Cr to Ni, VASP's U, which acts on other orbitals than our DFT code's, gave the d states 1 to 9 points more of the valence edge, in one made the lowest empty state another band's, and moved the d states' centre up by up to 0.4 eV and the anion's p down by up to 0.6 in the five where those were compared, while another choice of orbitals often changes a share by 10 to 60% of itself."}, "notes": ["Our DFT code projects the states on free atoms' orbitals, made orthogonal by Löwdin's method, and our own script averages over energy, so counts and shares are approximate.", "A shell's centre is the mean energy of the middle 80% of its filled states, over all its element's atoms, and its marks are the means around their 10% and 90% points. Its count includes its share of the bonds, so a formally empty shell has one too.", "What a shell has below the lowest energy that is counted, as in the 2s bands of N, O and F, is left out, so its count can be short.", "Energies are from the valence-band top, and states are counted down to −12 eV. A shell may have gaps between its marks, so its centre is a mean and needn't be a level. Weight in a distant band can pull a mark far out, and the centre too.", "The U lowers the filled states of the shell that it acts on and raises the empty ones, so these figures depend on its size.", "The shares of the highest filled and the lowest empty state are means over any states that are degenerate with them. Those within 0.3 eV can differ, since a flatter band nearby can outweigh that state.", "The rest of the states lies in shells that aren't named, such as most elements' outer s, or in no orbital, as between the atoms. Most metals' empty p shells aren't projected on, so their neighbours' counts and shares take in part of that weight.", "The d shell of Y is wide enough to take in part of the neighbours' states, so its weight in the filled states can be too high.", "The remaining notes are on the crystal's structure and ground state.", "In our tests on oxides, the gap in r²SCAN with a U missed measured ones by 0.5 eV on average, and was about as often too wide as too narrow.", "r²SCAN+U can choose the wrong magnetic order, or give one to a crystal that really has none."], "structure": {"cell": {"a": 5.225, "b": 5.542, "c": 9.105, "beta": 124.6}, "sites": [["Y", "4e", 0.2303, 0.0707, 0.7489], ["Ni", "2a", 0, 0, 0], ["Mn", "2d", 0.5, 0, 0.5], ["O", "4e", 0.1515, 0.1874, 0.4488], ["O", "4e", 0.2614, 0.7084, 0.444], ["O", "4e", 0.3637, 0.0351, 0.2582]], "relaxed_in": "r²SCAN+U (U = 2.4 eV on Ni and 1.7 eV on Mn)", "starting_structure": "a calculated one from the Materials Project"}, "values": {"filled_shells": {"Y 4d": {"electrons_per_atom": 1.2, "centre_eV": -3.22, "lower_mark_eV": -5.3, "upper_mark_eV": -1.2}, "Ni 3d": {"electrons_per_atom": 8.2, "centre_eV": -2.79, "lower_mark_eV": -5.3, "upper_mark_eV": -0.8}, "Mn 3d": {"electrons_per_atom": 4.8, "centre_eV": -4.0, "lower_mark_eV": -5.7, "upper_mark_eV": -1.3}, "O 2p": {"electrons_per_atom": 5.0, "centre_eV": -2.68, "lower_mark_eV": -5.1, "upper_mark_eV": -0.8}}, "shares_within_0.3_eV_of_the_valence_band_top_percent": {"O 2p": 72, "Ni 3d": 20, "Mn 3d": 3, "Y 4d": 2, "the rest": 3}, "shares_within_0.3_eV_of_the_conduction_band_bottom_percent": {"Mn 3d": 49, "O 2p": 37, "Y 4d": 4, "Ni 3d": 1, "the rest": 9}, "shares_of_the_highest_filled_state_percent": {"O 2p": 73, "Ni 3d": 23, "Y 4d": 1, "the rest": 3}, "shares_of_the_lowest_empty_state_percent": {"Mn 3d": 49, "O 2p": 34, "Y 4d": 4, "Ni 3d": 1, "the rest": 12}, "other_spins_edge_below_the_valence_band_top_eV": 0.42, "other_spins_edge_above_the_conduction_band_bottom_eV": 0.82, "top_and_bottom_have_opposite_spins": false}, "ground_state": {"method": "r²SCAN+U", "program": "our DFT code", "energy_above_hull_meV_per_atom": 0, "magnetic_order": "ferromagnetic"}, "run_times": {"this_property": ["Our DFT code, r²SCAN+U single point with density of states (20 atoms, 100 k-points, 880-point k-mesh for the density of states, spin-polarised): 84 s on 16 vCPUs (AMD EPYC)."]}}